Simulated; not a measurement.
{"material": "amorphous Ti₀.₆Si₀.₄O₂ on 4H-SiC", "family": "amorphous insulators on GaN and silicon carbide", "design": {"channel": "4H-SiC", "host": "Ti", "guest": "Si", "share": 0.4, "nitrogen": 0}, "what": "one periodic stack of amorphous Ti₀.₆Si₀.₄O₂ and 4H-SiC(0001), with two interfaces", "formula": "Ti21C120H24O82Si134", "method": "Quenched from the melt with the learned potential PET-MAD, and partly relaxed in r²SCAN with the channel's inner planes held. The barriers use this stack's line-up, HSE06 edges for the channel, and dielectric-dependent PBE0 edges for the vibrating glass. The channel is two mirrored halves, whose backs are capped with hydrogen and face each other across a gap.", "check_against_measurements": {"summary": "Barriers for holes were compared with 18 photoemission values from three groups, mostly of simple oxides on GaN. A change of insulator within one group's values was 0.63 eV off, against 1.03 eV for predicting no change, but among the metal oxides alone it was hardly better than predicting no change. Barriers for electrons failed the same check (1.6 eV off, no better than no change), and oxynitrides, the interface's own dipole and the other properties are unchecked.", "properties": {"barrier for holes": {"bar": "missed, with an error in a change of 0.63 eV, where 0.5 was allowed and predicting no change gives 1.03", "least_change_taken_as_resolved": "0.65 eV"}}, "failed": {"barrier for electrons": "an error in a change of 1.63 eV, against a bar of 0.50 and 1.60 for predicting no change"}}, "caveats": ["The hybrid's gaps of these glasses can miss those of real films by about 2 eV either way. Silica's is 9.9 eV against a measured 8.9 (Afanas'ev and Stesmans, 2000), and MgO's barriers on GaN are 2.3 eV for holes and 0.1 for electrons, against a measured 1.2 and 2.8 (Supardan and colleagues, 2019)."], "caution": "Some of these results are doubtful; see the notes after them.", "quench_ps": 13.8, "barriers_ev": {"electrons": 0.382, "holes": 2.599}, "r2scan_gap_at_one_k_point_ev": 1.677, "largest_force_left_ev_angstrom": 0.101, "structure_from_learned_potential": {"lattice_angstrom": [[9.228, 5.328, 0.0], [-9.228, 5.328, 0.0], [0.0, 0.0, 46.778]], "sites_fractional": [["Si", 0.9995, 0.5027, 0.585], ["Si", 0.1664, 0.8369, 0.5856], ["Si", 0.9994, 0.0043, 0.5854], ["Si", 0.1645, 0.337, 0.5852], ["Si", 0.3295, 0.6696, 0.5853], ["Si", 0.3276, 0.1662, 0.5861], ["Si", 0.4972, 0.5063, 0.5856], ["Si", 0.6657, 0.8382, 0.5846], ["Si", 0.4958, 0.9992, 0.5857], ["Si", 0.6626, 0.3342, 0.5888], ["Si", 0.8328, 0.6705, 0.5854], ["Si", 0.8348, 0.1694, 0.5854], ["C", 0.1643, 0.6702, 0.5717], ["C", 0.3321, 0.0027, 0.5719], ["C", 0.1652, 0.1705, 0.572], ["C", 0.3309, 0.5032, 0.5721], ["C", 0.4976, 0.8343, 0.5719], ["C", 0.4976, 0.3359, 0.5743], ["C", 0.666, 0.67, 0.5723], ["C", 0.8329, 0.0024, 0.5718], ["C", 0.6648, 0.1687, 0.5741], ["C", 0.8296, 0.5002, 0.5737], ["C", 0.9997, 0.8366, 0.5726], ["C", 0.9987, 0.3363, 0.5715], ["Si", 0.1663, 0.6674, 0.5318], ["Si", 0.333, 0.0003, 0.5319], ["Si", 0.1664, 0.1673, 0.5319], ["Si", 0.3328, 0.5004, 0.5319], ["Si", 0.4994, 0.8334, 0.5318], ["Si", 0.4997, 0.3336, 0.5328], ["Si", 0.6666, 0.6672, 0.5319], ["Si", 0.8335, 0.0005, 0.5317], ["Si", 0.6662, 0.1674, 0.5327], ["Si", 0.8322, 0.4994, 0.5325], ["Si", 0.0002, 0.834, 0.5321], ["Si", 0.9999, 0.3337, 0.5317], ["C", 0.1667, 0.5, 0.5187], ["C", 0.3333, 0.8333, 0.5187], ["C", 0.1667, 1.0, 0.5187], ["C", 0.3333, 0.3333, 0.5187], ["C", 0.5, 0.6667, 0.5187], ["C", 0.5, 0.1667, 0.5187], ["C", 0.6667, 0.5, 0.5187], ["C", 0.8333, 0.8333, 0.5187], ["C", 0.6667, 1.0, 0.5187], ["C", 0.8333, 0.3333, 0.5187], ["C", 0.0, 0.6667, 0.5187], ["C", 0.0, 0.1667, 0.5187], ["Si", 0.1667, 0.5, 0.4782], ["Si", 0.3333, 0.8333, 0.4782], ["Si", 0.1667, 1.0, 0.4782], ["Si", 0.3333, 0.3333, 0.4782], ["Si", 0.5, 0.6667, 0.4782], ["Si", 0.5, 0.1667, 0.4782], ["Si", 0.6667, 0.5, 0.4782], ["Si", 0.8333, 0.8333, 0.4782], ["Si", 0.6667, 1.0, 0.4782], ["Si", 0.8333, 0.3333, 0.4782], ["Si", 0.0, 0.6667, 0.4782], ["Si", 0.0, 0.1667, 0.4782], ["C", 0.1667, 0.6667, 0.4647], ["C", 0.3333, 0.0, 0.4647], ["C", 0.1667, 0.1667, 0.4647], ["C", 0.3333, 0.5, 0.4647], ["C", 0.5, 0.8333, 0.4647], ["C", 0.5, 0.3333, 0.4647], ["C", 0.6667, 0.6667, 0.4647], ["C", 0.8333, 0.0, 0.4647], ["C", 0.6667, 0.1667, 0.4647], ["C", 0.8333, 0.5, 0.4647], ["C", 0.0, 0.8333, 0.4647], ["C", 0.0, 0.3333, 0.4647], ["Si", 0.1667, 0.6667, 0.4243], ["Si", 0.3333, 0.0, 0.4243], ["Si", 0.1667, 0.1667, 0.4243], ["Si", 0.3333, 0.5, 0.4243], ["Si", 0.5, 0.8333, 0.4243], ["Si", 0.5, 0.3333, 0.4243], ["Si", 0.6667, 0.6667, 0.4243], ["Si", 0.8333, 0.0, 0.4243], ["Si", 0.6667, 0.1667, 0.4243], ["Si", 0.8333, 0.5, 0.4243], ["Si", 0.0, 0.8333, 0.4243], ["Si", 0.0, 0.3333, 0.4243], ["C", 1.0, 0.5, 0.411], ["C", 0.1667, 0.8333, 0.411], ["C", 0.0, 0.0, 0.411], ["C", 0.1667, 0.3333, 0.411], ["C", 0.3333, 0.6667, 0.411], ["C", 0.3333, 0.1667, 0.411], ["C", 0.5, 0.5, 0.411], ["C", 0.6667, 0.8333, 0.411], ["C", 0.5, 1.0, 0.411], ["C", 0.6667, 0.3333, 0.411], ["C", 0.8333, 0.6667, 0.411], ["C", 0.8333, 0.1667, 0.411], ["Si", 1.0, 0.5, 0.3705], ["Si", 0.1667, 0.8333, 0.3705], ["Si", 0.0, 0.0, 0.3705], ["Si", 0.1667, 0.3333, 0.3705], ["Si", 0.3333, 0.6667, 0.3705], ["Si", 0.3333, 0.1667, 0.3705], ["Si", 0.5, 0.5, 0.3705], ["Si", 0.6667, 0.8333, 0.3705], ["Si", 0.5, 1.0, 0.3705], ["Si", 0.6667, 0.3333, 0.3705], ["Si", 0.8333, 0.6667, 0.3705], ["Si", 0.8333, 0.1667, 0.3705], ["C", 0.1667, 0.6667, 0.357], ["C", 0.3333, 0.0, 0.357], ["C", 0.1667, 0.1667, 0.357], ["C", 0.3333, 0.5, 0.357], ["C", 0.5, 0.8333, 0.357], ["C", 0.5, 0.3333, 0.357], ["C", 0.6667, 0.6667, 0.357], ["C", 0.8333, 0.0, 0.357], ["C", 0.6667, 0.1667, 0.357], ["C", 0.8333, 0.5, 0.357], ["C", 0.0, 0.8333, 0.357], ["C", 0.0, 0.3333, 0.357], ["H", 0.1667, 0.6667, 0.3342], ["H", 0.3333, 0.0, 0.3342], ["H", 0.1667, 0.1667, 0.3342], ["H", 0.3333, 0.5, 0.3342], ["H", 0.5, 0.8333, 0.3342], ["H", 0.5, 0.3333, 0.3342], ["H", 0.6667, 0.6667, 0.3342], ["H", 0.8333, 0.0, 0.3342], ["H", 0.6667, 0.1667, 0.3342], ["H", 0.8333, 0.5, 0.3342], ["H", 0.0, 0.8333, 0.3342], ["H", 0.0, 0.3333, 0.3342], ["Si", 0.0028, 0.5018, 0.9998], ["Si", 0.169, 0.8327, 0.0009], ["Si", 0.9975, 0.0027, 0.0005], ["Si", 0.169, 0.3357, 0.0006], ["Si", 0.3339, 0.6673, 0.001], ["Si", 0.327, 0.1615, 0.9992], ["Si", 0.4956, 0.5016, 0.0002], ["Si", 0.6734, 0.8415, 0.9983], ["Si", 0.4981, 0.0063, 0.9997], ["Si", 0.6669, 0.3405, 0.9985], ["Si", 0.8333, 0.6677, 0.9997], ["Si", 0.8352, 0.168, 0.0002], ["C", 0.1672, 0.6665, 0.0141], ["C", 0.3315, 0.0009, 0.0146], ["C", 0.1655, 0.1677, 0.0135], ["C", 0.3325, 0.5012, 0.0151], ["C", 0.5027, 0.8378, 0.0118], ["C", 0.4965, 0.3327, 0.0121], ["C", 0.666, 0.6693, 0.0123], ["C", 0.8334, 0.0022, 0.0147], ["C", 0.6683, 0.1726, 0.0122], ["C", 0.835, 0.5021, 0.0132], ["C", 0.0002, 0.8349, 0.0125], ["C", 0.0014, 0.335, 0.0132], ["Si", 0.1667, 0.6664, 0.0541], ["Si", 0.3331, 0.0004, 0.0541], ["Si", 0.1666, 0.1669, 0.0538], ["Si", 0.3331, 0.5, 0.0545], ["Si", 0.5009, 0.8344, 0.0531], ["Si", 0.4992, 0.3328, 0.0532], ["Si", 0.6665, 0.6675, 0.0533], ["Si", 0.8331, 0.0001, 0.0542], ["Si", 0.667, 0.1681, 0.0532], ["Si", 0.8335, 0.5001, 0.0536], ["Si", 0.9999, 0.8336, 0.0535], ["Si", 0.0003, 0.3336, 0.0537], ["C", 0.1667, 0.5, 0.0672], ["C", 0.3333, 0.8333, 0.0672], ["C", 0.1667, 1.0, 0.0672], ["C", 0.3333, 0.3333, 0.0672], ["C", 0.5, 0.6667, 0.0672], ["C", 0.5, 0.1667, 0.0672], ["C", 0.6667, 0.5, 0.0672], ["C", 0.8333, 0.8333, 0.0672], ["C", 0.6667, 1.0, 0.0672], ["C", 0.8333, 0.3333, 0.0672], ["C", 0.0, 0.6667, 0.0672], ["C", 0.0, 0.1667, 0.0672], ["Si", 0.1667, 0.5, 0.1077], ["Si", 0.3333, 0.8333, 0.1077], ["Si", 0.1667, 1.0, 0.1077], ["Si", 0.3333, 0.3333, 0.1077], ["Si", 0.5, 0.6667, 0.1077], ["Si", 0.5, 0.1667, 0.1077], ["Si", 0.6667, 0.5, 0.1077], ["Si", 0.8333, 0.8333, 0.1077], ["Si", 0.6667, 1.0, 0.1077], ["Si", 0.8333, 0.3333, 0.1077], ["Si", 0.0, 0.6667, 0.1077], ["Si", 0.0, 0.1667, 0.1077], ["C", 0.1667, 0.6667, 0.1211], ["C", 0.3333, 0.0, 0.1211], ["C", 0.1667, 0.1667, 0.1211], ["C", 0.3333, 0.5, 0.1211], ["C", 0.5, 0.8333, 0.1211], ["C", 0.5, 0.3333, 0.1211], ["C", 0.6667, 0.6667, 0.1211], ["C", 0.8333, 0.0, 0.1211], ["C", 0.6667, 0.1667, 0.1211], ["C", 0.8333, 0.5, 0.1211], ["C", 0.0, 0.8333, 0.1211], ["C", 0.0, 0.3333, 0.1211], ["Si", 0.1667, 0.6667, 0.1615], ["Si", 0.3333, 0.0, 0.1615], ["Si", 0.1667, 0.1667, 0.1615], ["Si", 0.3333, 0.5, 0.1615], ["Si", 0.5, 0.8333, 0.1615], ["Si", 0.5, 0.3333, 0.1615], ["Si", 0.6667, 0.6667, 0.1615], ["Si", 0.8333, 0.0, 0.1615], ["Si", 0.6667, 0.1667, 0.1615], ["Si", 0.8333, 0.5, 0.1615], ["Si", 0.0, 0.8333, 0.1615], ["Si", 0.0, 0.3333, 0.1615], ["C", 1.0, 0.5, 0.1748], ["C", 0.1667, 0.8333, 0.1748], ["C", 0.0, 0.0, 0.1748], ["C", 0.1667, 0.3333, 0.1748], ["C", 0.3333, 0.6667, 0.1748], ["C", 0.3333, 0.1667, 0.1748], ["C", 0.5, 0.5, 0.1748], ["C", 0.6667, 0.8333, 0.1748], ["C", 0.5, 1.0, 0.1748], ["C", 0.6667, 0.3333, 0.1748], ["C", 0.8333, 0.6667, 0.1748], ["C", 0.8333, 0.1667, 0.1748], ["Si", 1.0, 0.5, 0.2153], ["Si", 0.1667, 0.8333, 0.2153], ["Si", 0.0, 0.0, 0.2153], ["Si", 0.1667, 0.3333, 0.2153], ["Si", 0.3333, 0.6667, 0.2153], ["Si", 0.3333, 0.1667, 0.2153], ["Si", 0.5, 0.5, 0.2153], ["Si", 0.6667, 0.8333, 0.2153], ["Si", 0.5, 1.0, 0.2153], ["Si", 0.6667, 0.3333, 0.2153], ["Si", 0.8333, 0.6667, 0.2153], ["Si", 0.8333, 0.1667, 0.2153], ["C", 0.1667, 0.6667, 0.2288], ["C", 0.3333, 0.0, 0.2288], ["C", 0.1667, 0.1667, 0.2288], ["C", 0.3333, 0.5, 0.2288], ["C", 0.5, 0.8333, 0.2288], ["C", 0.5, 0.3333, 0.2288], ["C", 0.6667, 0.6667, 0.2288], ["C", 0.8333, 0.0, 0.2288], ["C", 0.6667, 0.1667, 0.2288], ["C", 0.8333, 0.5, 0.2288], ["C", 0.0, 0.8333, 0.2288], ["C", 0.0, 0.3333, 0.2288], ["H", 0.1667, 0.6667, 0.2517], ["H", 0.3333, 0.0, 0.2517], ["H", 0.1667, 0.1667, 0.2517], ["H", 0.3333, 0.5, 0.2517], ["H", 0.5, 0.8333, 0.2517], ["H", 0.5, 0.3333, 0.2517], ["H", 0.6667, 0.6667, 0.2517], ["H", 0.8333, 0.0, 0.2517], ["H", 0.6667, 0.1667, 0.2517], ["H", 0.8333, 0.5, 0.2517], ["H", 0.0, 0.8333, 0.2517], ["H", 0.0, 0.3333, 0.2517], ["O", 0.2212, 0.0525, 0.7141], ["Ti", 0.1664, 0.0101, 0.6454], ["O", 0.6416, 0.5372, 0.9219], ["O", 0.744, 0.253, 0.8812], ["O", 0.8856, 0.909, 0.7216], ["O", 0.4932, 0.4775, 0.8767], ["O", 0.7173, 0.0258, 0.9198], ["O", 0.2021, 0.6686, 0.6681], ["O", 0.028, 0.342, 0.6648], ["O", 0.481, 0.0214, 0.9659], ["O", 0.6512, 0.6855, 0.6648], ["O", 0.5628, 0.1845, 0.8298], ["O", 0.9343, 0.0491, 0.7798], ["Si", 0.3303, 0.5038, 0.9519], ["O", 0.0208, 0.3985, 0.7687], ["Ti", 0.3755, 0.1338, 0.8246], ["O", 0.5976, 0.4764, 0.779], ["O", 0.6655, 0.8509, 0.6195], ["Ti", 0.4254, 0.1268, 0.7052], ["O", 0.8783, 0.5661, 0.7773], ["O", 0.1923, 0.3498, 0.9652], ["Ti", 0.7327, 0.2118, 0.8432], ["O", 0.0601, 0.1985, 0.724], ["O", 0.4762, 0.9785, 0.6203], ["Ti", 0.3396, 0.8553, 0.6461], ["Ti", 0.9858, 0.4999, 0.7949], ["Ti", 0.9813, 0.1735, 0.647], ["O", 0.9144, 0.9249, 0.8358], ["O", 0.6544, 0.3317, 0.624], ["O", 0.8605, 0.5106, 0.9227], ["O", 0.7325, 0.0456, 0.8183], ["Si", 0.6196, 0.6141, 0.8945], ["Si", 0.3432, 0.3245, 0.8795], ["O", 0.9985, 0.8456, 0.6687], ["Si", 0.3052, 0.8216, 0.8015], ["O", 0.7672, 0.7474, 0.7708], ["O", 0.1768, 0.5027, 0.7154], ["Ti", 0.3166, 0.6425, 0.6952], ["O", 0.0957, 0.4893, 0.8562], ["Si", 0.4962, 0.532, 0.6542], ["O", 0.6699, 0.3711, 0.9638], ["Ti", 0.0595, 0.0493, 0.7051], ["O", 0.8444, 0.1586, 0.9657], ["Si", 0.0834, 0.3357, 0.8501], ["O", 0.169, 0.9755, 0.921], ["O", 0.7862, 0.5004, 0.6685], ["O", 0.3293, 0.6436, 0.9664], ["Ti", 0.2262, 0.5638, 0.8889], ["O", 0.7831, 0.6434, 0.8204], ["Ti", 0.6605, 0.8724, 0.657], ["O", 0.3059, 0.4031, 0.7569], ["Ti", 0.5277, 0.87, 0.8981], ["O", 0.3128, 0.6695, 0.6201], ["O", 0.9858, 0.014, 0.9656], ["Ti", 0.1449, 0.4991, 0.6431], ["O", 0.1834, 0.8238, 0.9664], ["O", 0.9288, 0.1919, 0.8609], ["O", 0.8612, 0.3604, 0.8212], ["O", 0.4438, 0.8296, 0.8176], ["Si", 0.6362, 0.3536, 0.6584], ["O", 0.1229, 0.1321, 0.6673], ["O", 0.0904, 0.2687, 0.8194], ["O", 0.009, 0.0155, 0.6204], ["Ti", 0.433, 0.3388, 0.763], ["Si", 0.7795, 0.76, 0.8418], ["O", 0.4842, 0.8411, 0.6688], ["Si", 0.7451, 0.5172, 0.9436], ["O", 0.1578, 0.3451, 0.6203], ["O", 0.6059, 0.9754, 0.8638], ["O", 0.4246, 0.7496, 0.7247], ["O", 0.4044, 0.9143, 0.9155], ["Ti", 0.1522, 0.1177, 0.9341], ["O", 0.986, 0.3549, 0.9165], ["Ti", 0.3147, 0.9618, 0.9427], ["O", 0.4729, 0.5036, 0.9654], ["Ti", 0.8394, 0.6859, 0.6583], ["O", 0.3323, 0.2092, 0.8558], ["O", 0.1396, 0.6294, 0.914], ["O", 0.5784, 0.2129, 0.6781], ["O", 0.3039, 0.1457, 0.6207], ["O", 0.7064, 0.8711, 0.9636], ["Si", 0.7569, 0.6074, 0.7865], ["O", 0.2977, 0.132, 0.9644], ["O", 0.495, 0.5301, 0.62], ["O", 0.8333, 0.6766, 0.6203], ["Si", 0.8336, 0.0215, 0.9467], ["O", 0.5094, 0.3963, 0.6639], ["Si", 0.5952, 0.8966, 0.8333], ["O", 0.374, 0.7224, 0.8762], ["O", 0.854, 0.1706, 0.6198], ["O", 0.3641, 0.8667, 0.7689], ["O", 0.0117, 0.5007, 0.9652], ["O", 0.6425, 0.9354, 0.7538], ["Ti", 0.9295, 0.0818, 0.8168], ["O", 0.3161, 0.5133, 0.9185], ["O", 0.473, 0.2764, 0.7297], ["O", 0.2747, 0.94, 0.8171], ["Ti", 0.8036, 0.9137, 0.7546], ["O", 0.307, 0.9841, 0.6665], ["O", 0.2183, 0.3658, 0.871], ["Ti", 0.8553, 0.1907, 0.8991], ["O", 0.3571, 0.2056, 0.7912], ["O", 0.0126, 0.5044, 0.62], ["Si", 0.0023, 0.5032, 0.9306], ["O", 0.1613, 0.6636, 0.8021], ["O", 0.8265, 0.6568, 0.9649], ["Si", 0.4805, 0.8943, 0.744], ["O", 0.9635, 0.0899, 0.9205], ["O", 0.6353, 0.7705, 0.8345], ["O", 0.3604, 0.5343, 0.6687], ["O", 0.7627, 0.6976, 0.8738], ["O", 0.8267, 0.0247, 0.6684], ["O", 0.2942, 0.2538, 0.9108], ["Ti", 0.1336, 0.3683, 0.7431], ["O", 0.4804, 0.0173, 0.7236], ["O", 0.589, 0.7403, 0.9053], ["O", 0.1747, 0.8475, 0.621]]}, "structure_after_r2scan": {"lattice_angstrom": [[9.228, 5.328, 0.0], [-9.228, 5.328, 0.0], [0.0, 0.0, 46.778]], "sites_fractional": [["Si", 0.0, 0.5, 0.5852], ["Si", 0.1669, 0.8343, 0.5855], ["Si", 0.0004, 0.0023, 0.5855], ["Si", 0.1656, 0.3345, 0.5851], ["Si", 0.3304, 0.6673, 0.5852], ["Si", 0.3292, 0.1643, 0.586], ["Si", 0.4984, 0.5035, 0.5856], ["Si", 0.6662, 0.8354, 0.5845], ["Si", 0.4967, 0.9969, 0.5857], ["Si", 0.6638, 0.332, 0.5886], ["Si", 0.8334, 0.6682, 0.5855], ["Si", 0.8357, 0.1669, 0.5857], ["C", 0.1647, 0.6678, 0.5719], ["C", 0.333, 0.0007, 0.572], ["C", 0.1662, 0.1684, 0.572], ["C", 0.3322, 0.5013, 0.5722], ["C", 0.4985, 0.8323, 0.5719], ["C", 0.4988, 0.334, 0.5742], ["C", 0.6667, 0.6677, 0.5724], ["C", 0.8335, 0.0003, 0.5719], ["C", 0.6659, 0.1668, 0.5743], ["C", 0.8306, 0.4984, 0.5738], ["C", 0.0002, 0.8347, 0.5727], ["C", 0.9993, 0.3341, 0.5717], ["Si", 0.1663, 0.667, 0.5318], ["Si", 0.3332, 0.9999, 0.532], ["Si", 0.1665, 0.167, 0.5319], ["Si", 0.3329, 0.5001, 0.5319], ["Si", 0.4994, 0.8329, 0.5318], ["Si", 0.4998, 0.3331, 0.5328], ["Si", 0.6667, 0.6669, 0.5319], ["Si", 0.8336, 0.0001, 0.5318], ["Si", 0.6665, 0.1669, 0.5328], ["Si", 0.8325, 0.4991, 0.5326], ["Si", 0.0002, 0.8336, 0.5321], ["Si", 0.9999, 0.3333, 0.5318], ["C", 0.1667, 0.5, 0.5187], ["C", 0.3333, 0.8333, 0.5187], ["C", 0.1667, 1.0, 0.5187], ["C", 0.3333, 0.3333, 0.5187], ["C", 0.5, 0.6667, 0.5187], ["C", 0.5, 0.1667, 0.5187], ["C", 0.6667, 0.5, 0.5187], ["C", 0.8333, 0.8333, 0.5187], ["C", 0.6667, 1.0, 0.5187], ["C", 0.8333, 0.3333, 0.5187], ["C", 0.0, 0.6667, 0.5187], ["C", 0.0, 0.1667, 0.5187], ["Si", 0.1667, 0.5, 0.4782], ["Si", 0.3333, 0.8333, 0.4782], ["Si", 0.1667, 1.0, 0.4782], ["Si", 0.3333, 0.3333, 0.4782], ["Si", 0.5, 0.6667, 0.4782], ["Si", 0.5, 0.1667, 0.4782], ["Si", 0.6667, 0.5, 0.4782], ["Si", 0.8333, 0.8333, 0.4782], ["Si", 0.6667, 1.0, 0.4782], ["Si", 0.8333, 0.3333, 0.4782], ["Si", 0.0, 0.6667, 0.4782], ["Si", 0.0, 0.1667, 0.4782], ["C", 0.1667, 0.6667, 0.4647], ["C", 0.3333, 0.0, 0.4647], ["C", 0.1667, 0.1667, 0.4647], ["C", 0.3333, 0.5, 0.4647], ["C", 0.5, 0.8333, 0.4647], ["C", 0.5, 0.3333, 0.4647], ["C", 0.6667, 0.6667, 0.4647], ["C", 0.8333, 0.0, 0.4647], ["C", 0.6667, 0.1667, 0.4647], ["C", 0.8333, 0.5, 0.4647], ["C", 0.0, 0.8333, 0.4647], ["C", 0.0, 0.3333, 0.4647], ["Si", 0.1667, 0.6667, 0.4243], ["Si", 0.3333, 0.0, 0.4243], ["Si", 0.1667, 0.1667, 0.4243], ["Si", 0.3333, 0.5, 0.4243], ["Si", 0.5, 0.8333, 0.4243], ["Si", 0.5, 0.3333, 0.4243], ["Si", 0.6667, 0.6667, 0.4243], ["Si", 0.8333, 0.0, 0.4243], ["Si", 0.6667, 0.1667, 0.4243], ["Si", 0.8333, 0.5, 0.4243], ["Si", 0.0, 0.8333, 0.4243], ["Si", 0.0, 0.3333, 0.4243], ["C", 1.0, 0.5, 0.411], ["C", 0.1667, 0.8333, 0.411], ["C", 0.0, 0.0, 0.411], ["C", 0.1667, 0.3333, 0.411], ["C", 0.3333, 0.6667, 0.411], ["C", 0.3333, 0.1667, 0.411], ["C", 0.5, 0.5, 0.411], ["C", 0.6667, 0.8333, 0.411], ["C", 0.5, 1.0, 0.411], ["C", 0.6667, 0.3333, 0.411], ["C", 0.8333, 0.6667, 0.411], ["C", 0.8333, 0.1667, 0.411], ["Si", 1.0, 0.5, 0.3705], ["Si", 0.1667, 0.8333, 0.3705], ["Si", 0.0, 0.0, 0.3705], ["Si", 0.1667, 0.3333, 0.3705], ["Si", 0.3333, 0.6667, 0.3705], ["Si", 0.3333, 0.1667, 0.3705], ["Si", 0.5, 0.5, 0.3705], ["Si", 0.6667, 0.8333, 0.3705], ["Si", 0.5, 1.0, 0.3705], ["Si", 0.6667, 0.3333, 0.3705], ["Si", 0.8333, 0.6667, 0.3705], ["Si", 0.8333, 0.1667, 0.3705], ["C", 0.1667, 0.6667, 0.357], ["C", 0.3333, 0.0, 0.357], ["C", 0.1667, 0.1667, 0.357], ["C", 0.3333, 0.5, 0.357], ["C", 0.5, 0.8333, 0.357], ["C", 0.5, 0.3333, 0.357], ["C", 0.6667, 0.6667, 0.357], ["C", 0.8333, 0.0, 0.357], ["C", 0.6667, 0.1667, 0.357], ["C", 0.8333, 0.5, 0.357], ["C", 0.0, 0.8333, 0.357], ["C", 0.0, 0.3333, 0.357], ["H", 0.1667, 0.6667, 0.3342], ["H", 0.3333, 0.0, 0.3342], ["H", 0.1667, 0.1667, 0.3342], ["H", 0.3333, 0.5, 0.3342], ["H", 0.5, 0.8333, 0.3342], ["H", 0.5, 0.3333, 0.3342], ["H", 0.6667, 0.6667, 0.3342], ["H", 0.8333, 0.0, 0.3342], ["H", 0.6667, 0.1667, 0.3342], ["H", 0.8333, 0.5, 0.3342], ["H", 0.0, 0.8333, 0.3342], ["H", 0.0, 0.3333, 0.3342], ["Si", 0.0029, 0.4986, 0.9999], ["Si", 0.1697, 0.8295, 0.0009], ["Si", 0.9986, 0.9999, 0.001], ["Si", 0.1693, 0.3332, 0.0007], ["Si", 0.3341, 0.6642, 0.0007], ["Si", 0.3275, 0.1588, 0.9995], ["Si", 0.4968, 0.4993, 0.0005], ["Si", 0.6738, 0.8379, 0.9986], ["Si", 0.4989, 0.0032, 0.9998], ["Si", 0.6677, 0.3369, 0.999], ["Si", 0.8333, 0.6642, 0.9997], ["Si", 0.8355, 0.1649, 0.0002], ["C", 0.1674, 0.6636, 0.014], ["C", 0.3323, 0.9983, 0.0145], ["C", 0.1662, 0.1656, 0.0135], ["C", 0.3332, 0.499, 0.0151], ["C", 0.5028, 0.8349, 0.0117], ["C", 0.4973, 0.3303, 0.012], ["C", 0.667, 0.6668, 0.0124], ["C", 0.834, 0.9998, 0.0147], ["C", 0.6689, 0.1695, 0.0121], ["C", 0.8357, 0.4996, 0.0133], ["C", 0.0008, 0.8321, 0.0123], ["C", 0.0014, 0.3322, 0.013], ["Si", 0.1667, 0.6658, 0.054], ["Si", 0.3331, 0.9998, 0.0541], ["Si", 0.1667, 0.1666, 0.0539], ["Si", 0.3331, 0.4997, 0.0544], ["Si", 0.5008, 0.8337, 0.0531], ["Si", 0.4991, 0.3322, 0.0532], ["Si", 0.6666, 0.667, 0.0533], ["Si", 0.8332, 0.9998, 0.0542], ["Si", 0.6671, 0.1675, 0.0532], ["Si", 0.8338, 0.4997, 0.0536], ["Si", 1.0, 0.8329, 0.0535], ["Si", 0.0002, 0.3331, 0.0536], ["C", 0.1667, 0.5, 0.0672], ["C", 0.3333, 0.8333, 0.0672], ["C", 0.1667, 1.0, 0.0672], ["C", 0.3333, 0.3333, 0.0672], ["C", 0.5, 0.6667, 0.0672], ["C", 0.5, 0.1667, 0.0672], ["C", 0.6667, 0.5, 0.0672], ["C", 0.8333, 0.8333, 0.0672], ["C", 0.6667, 1.0, 0.0672], ["C", 0.8333, 0.3333, 0.0672], ["C", 0.0, 0.6667, 0.0672], ["C", 0.0, 0.1667, 0.0672], ["Si", 0.1667, 0.5, 0.1077], ["Si", 0.3333, 0.8333, 0.1077], ["Si", 0.1667, 1.0, 0.1077], ["Si", 0.3333, 0.3333, 0.1077], ["Si", 0.5, 0.6667, 0.1077], ["Si", 0.5, 0.1667, 0.1077], ["Si", 0.6667, 0.5, 0.1077], ["Si", 0.8333, 0.8333, 0.1077], ["Si", 0.6667, 1.0, 0.1077], ["Si", 0.8333, 0.3333, 0.1077], ["Si", 0.0, 0.6667, 0.1077], ["Si", 0.0, 0.1667, 0.1077], ["C", 0.1667, 0.6667, 0.1211], ["C", 0.3333, 0.0, 0.1211], ["C", 0.1667, 0.1667, 0.1211], ["C", 0.3333, 0.5, 0.1211], ["C", 0.5, 0.8333, 0.1211], ["C", 0.5, 0.3333, 0.1211], ["C", 0.6667, 0.6667, 0.1211], ["C", 0.8333, 0.0, 0.1211], ["C", 0.6667, 0.1667, 0.1211], ["C", 0.8333, 0.5, 0.1211], ["C", 0.0, 0.8333, 0.1211], ["C", 0.0, 0.3333, 0.1211], ["Si", 0.1667, 0.6667, 0.1615], ["Si", 0.3333, 0.0, 0.1615], ["Si", 0.1667, 0.1667, 0.1615], ["Si", 0.3333, 0.5, 0.1615], ["Si", 0.5, 0.8333, 0.1615], ["Si", 0.5, 0.3333, 0.1615], ["Si", 0.6667, 0.6667, 0.1615], ["Si", 0.8333, 0.0, 0.1615], ["Si", 0.6667, 0.1667, 0.1615], ["Si", 0.8333, 0.5, 0.1615], ["Si", 0.0, 0.8333, 0.1615], ["Si", 0.0, 0.3333, 0.1615], ["C", 1.0, 0.5, 0.1748], ["C", 0.1667, 0.8333, 0.1748], ["C", 0.0, 0.0, 0.1748], ["C", 0.1667, 0.3333, 0.1748], ["C", 0.3333, 0.6667, 0.1748], ["C", 0.3333, 0.1667, 0.1748], ["C", 0.5, 0.5, 0.1748], ["C", 0.6667, 0.8333, 0.1748], ["C", 0.5, 1.0, 0.1748], ["C", 0.6667, 0.3333, 0.1748], ["C", 0.8333, 0.6667, 0.1748], ["C", 0.8333, 0.1667, 0.1748], ["Si", 1.0, 0.5, 0.2153], ["Si", 0.1667, 0.8333, 0.2153], ["Si", 0.0, 0.0, 0.2153], ["Si", 0.1667, 0.3333, 0.2153], ["Si", 0.3333, 0.6667, 0.2153], ["Si", 0.3333, 0.1667, 0.2153], ["Si", 0.5, 0.5, 0.2153], ["Si", 0.6667, 0.8333, 0.2153], ["Si", 0.5, 1.0, 0.2153], ["Si", 0.6667, 0.3333, 0.2153], ["Si", 0.8333, 0.6667, 0.2153], ["Si", 0.8333, 0.1667, 0.2153], ["C", 0.1667, 0.6667, 0.2288], ["C", 0.3333, 0.0, 0.2288], ["C", 0.1667, 0.1667, 0.2288], ["C", 0.3333, 0.5, 0.2288], ["C", 0.5, 0.8333, 0.2288], ["C", 0.5, 0.3333, 0.2288], ["C", 0.6667, 0.6667, 0.2288], ["C", 0.8333, 0.0, 0.2288], ["C", 0.6667, 0.1667, 0.2288], ["C", 0.8333, 0.5, 0.2288], ["C", 0.0, 0.8333, 0.2288], ["C", 0.0, 0.3333, 0.2288], ["H", 0.1667, 0.6667, 0.2517], ["H", 0.3333, 0.0, 0.2517], ["H", 0.1667, 0.1667, 0.2517], ["H", 0.3333, 0.5, 0.2517], ["H", 0.5, 0.8333, 0.2517], ["H", 0.5, 0.3333, 0.2517], ["H", 0.6667, 0.6667, 0.2517], ["H", 0.8333, 0.0, 0.2517], ["H", 0.6667, 0.1667, 0.2517], ["H", 0.8333, 0.5, 0.2517], ["H", 0.0, 0.8333, 0.2517], ["H", 0.0, 0.3333, 0.2517], ["O", 0.23, 0.0342, 0.7141], ["Ti", 0.1736, 0.005, 0.6449], ["O", 0.6381, 0.5201, 0.9223], ["O", 0.7448, 0.2339, 0.8797], ["O", 0.8935, 0.8922, 0.7215], ["O", 0.4979, 0.4616, 0.8758], ["O", 0.7202, 0.0139, 0.9195], ["O", 0.2051, 0.658, 0.6688], ["O", 0.0325, 0.3336, 0.6653], ["O", 0.483, 0.0175, 0.9657], ["O", 0.6547, 0.6768, 0.6649], ["O", 0.5701, 0.1612, 0.8276], ["O", 0.9426, 0.0145, 0.7802], ["Si", 0.332, 0.4986, 0.9521], ["O", 0.0336, 0.3751, 0.769], ["Ti", 0.3827, 0.1114, 0.8249], ["O", 0.6073, 0.4453, 0.7818], ["O", 0.6665, 0.8442, 0.6196], ["Ti", 0.4343, 0.111, 0.7051], ["O", 0.8889, 0.5423, 0.7772], ["O", 0.1936, 0.3461, 0.9652], ["Ti", 0.7389, 0.1887, 0.8424], ["O", 0.0747, 0.1827, 0.7247], ["O", 0.4776, 0.9736, 0.6203], ["Ti", 0.3432, 0.8457, 0.6455], ["Ti", 0.9976, 0.4775, 0.7948], ["Ti", 0.9841, 0.1649, 0.6467], ["O", 0.9252, 0.9054, 0.8377], ["O", 0.6573, 0.3276, 0.6239], ["O", 0.8631, 0.5048, 0.9227], ["O", 0.7437, 0.0217, 0.8181], ["Si", 0.6236, 0.5967, 0.8941], ["Si", 0.3499, 0.307, 0.8795], ["O", 0.0028, 0.8393, 0.6691], ["Si", 0.3174, 0.8008, 0.8013], ["O", 0.7694, 0.7143, 0.7691], ["O", 0.1861, 0.4878, 0.7156], ["Ti", 0.3212, 0.6307, 0.695], ["O", 0.101, 0.4687, 0.8558], ["Si", 0.5014, 0.5239, 0.6542], ["O", 0.673, 0.3634, 0.9641], ["Ti", 0.0691, 0.0321, 0.705], ["O", 0.8443, 0.1515, 0.9655], ["Si", 0.0878, 0.314, 0.8503], ["O", 0.1721, 0.9664, 0.921], ["O", 0.7906, 0.494, 0.6686], ["O", 0.3299, 0.6388, 0.966], ["Ti", 0.2285, 0.5495, 0.8888], ["O", 0.8009, 0.6296, 0.8202], ["Ti", 0.6636, 0.8638, 0.657], ["O", 0.3227, 0.3895, 0.7572], ["Ti", 0.53, 0.8542, 0.8976], ["O", 0.314, 0.6662, 0.6202], ["O", 0.9879, 0.0091, 0.9658], ["Ti", 0.1445, 0.4904, 0.643], ["O", 0.1867, 0.8193, 0.9663], ["O", 0.9329, 0.1732, 0.8616], ["O", 0.8729, 0.337, 0.8207], ["O", 0.4554, 0.8037, 0.8165], ["Si", 0.641, 0.3467, 0.6583], ["O", 0.1271, 0.1223, 0.668], ["O", 0.0959, 0.2438, 0.8199], ["O", 0.0122, 0.0129, 0.6206], ["Ti", 0.4418, 0.3164, 0.7643], ["Si", 0.7909, 0.7393, 0.8426], ["O", 0.4869, 0.8328, 0.6685], ["Si", 0.7467, 0.5086, 0.944], ["O", 0.1602, 0.3402, 0.6204], ["O", 0.6107, 0.9568, 0.8628], ["O", 0.4369, 0.7341, 0.7242], ["O", 0.4091, 0.8997, 0.9156], ["Ti", 0.1578, 0.1092, 0.9344], ["O", 0.985, 0.3451, 0.9167], ["Ti", 0.3197, 0.9521, 0.9426], ["O", 0.4749, 0.5008, 0.9656], ["Ti", 0.8443, 0.6799, 0.6585], ["O", 0.3437, 0.1897, 0.8564], ["O", 0.142, 0.6172, 0.9134], ["O", 0.5857, 0.2052, 0.6778], ["O", 0.3078, 0.1432, 0.6207], ["O", 0.7087, 0.8648, 0.9639], ["Si", 0.7669, 0.5824, 0.7869], ["O", 0.2964, 0.1251, 0.9646], ["O", 0.4979, 0.5226, 0.6201], ["O", 0.8349, 0.6733, 0.6206], ["Si", 0.8376, 0.0144, 0.9473], ["O", 0.5135, 0.3879, 0.6644], ["Si", 0.6051, 0.874, 0.833], ["O", 0.3761, 0.7081, 0.8758], ["O", 0.8565, 0.166, 0.6202], ["O", 0.376, 0.8515, 0.7687], ["O", 0.0124, 0.4958, 0.9651], ["O", 0.6529, 0.9172, 0.7542], ["Ti", 0.9386, 0.0565, 0.8167], ["O", 0.32, 0.5033, 0.9184], ["O", 0.4817, 0.2554, 0.7309], ["O", 0.287, 0.9169, 0.818], ["Ti", 0.8092, 0.886, 0.7546], ["O", 0.311, 0.976, 0.6662], ["O", 0.2227, 0.3443, 0.8709], ["Ti", 0.8586, 0.1775, 0.8994], ["O", 0.3557, 0.1789, 0.7914], ["O", 0.0129, 0.4991, 0.6203], ["Si", 0.0034, 0.4948, 0.9306], ["O", 0.1742, 0.642, 0.8014], ["O", 0.8254, 0.6495, 0.9649], ["Si", 0.4921, 0.8783, 0.7438], ["O", 0.9676, 0.0835, 0.9208], ["O", 0.6461, 0.7488, 0.8352], ["O", 0.364, 0.5246, 0.6683], ["O", 0.7707, 0.6732, 0.8743], ["O", 0.8307, 0.0146, 0.6683], ["O", 0.3044, 0.2439, 0.9113], ["Ti", 0.1502, 0.3536, 0.7431], ["O", 0.4914, 0.0005, 0.723], ["O", 0.5969, 0.7275, 0.9035], ["O", 0.1746, 0.8421, 0.621]]}, "definitions": "The barrier for holes is the channel's valence edge less the insulator's, and that for electrons is the insulator's conduction edge less the channel's. By our own rule, the glass's valence edge passes over one filled level for every 20 anions, which in oxides usually puts it 0.2 to 0.7 eV under the highest, and with nitrogen can put it further. Its conduction edge passes over up to as many empty levels that are spread over fewer than ten atoms.", "notes_on_the_results": {"known_limit": "Against 12 measured cases on GaN and SiC, ten of this method's conduction edges were within about 0.8 eV, as often high as low. MgO's was about 3 eV too low, and that of an oxide of Al and Ti 1.5 eV too high. So a change in the barrier for electrons between insulators was no better than predicting none. "}, "run_times": ["r²SCAN and HSE06 on the channel's crystal (8 atoms): 8 s on 16 vCPUs (Intel Xeon).", "melt, quench and vibrations of the glass with PET-MAD, 6 runs (105 atoms): 3,016 to 3,149 s each on 4 vCPUs (AMD EPYC).", "r²SCAN relaxation of the glass in the DFT code, 6 runs (105 atoms): 225 to 812 s each on 16 vCPUs (AMD EPYC, Intel Xeon).", "levels of the glass in the DFT code, once with HSE06 and twice with dielectric-dependent PBE0, 6 runs (105 atoms): 251 to 456 s each on 16 vCPUs (AMD EPYC, Intel Xeon).", "melt and quench of the insulator on the channel with PET-MAD, 10 runs (285 atoms): 754 to 2,300 s each on 16 vCPUs (AMD EPYC, Intel Xeon).", "r²SCAN relaxation of the stack in the DFT code, 10 runs (381 atoms): 159 to 376 s each on 16 vCPUs (AMD EPYC, Intel Xeon)."]}